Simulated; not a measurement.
{"formula": "Ca10Pt7Si3", "space_group": "P6_3/mcm", "property": "plasma frequency and Fermi velocity", "method": {"name": "r²SCAN", "program": "The DFT code and BoltzTraP2 26.3.1", "known_error": "In our tests on 28 metals, its plasma frequencies missed the measured ones by 13% in the median and were mostly too high, most of all in the magnets Fe and FeSn, at 1.7 and 2.6 times the measured."}, "notes": ["BoltzTraP2 interpolated the bands from 2366 irreducible k-points. The sums over the Fermi surface are at 300 K, without spin–orbit coupling. The plasma frequency is Drude's, unscreened. All electrons are taken to have one mean free path λ, which isn't calculated. Correlations that make electrons heavier are left out."], "values": {"plasma_frequency_eV": 1.11, "rms_fermi_velocity_1e5_m_per_s": 2.41, "resistivity_times_mean_free_path_1e-16_ohm_m2": 102, "lowest_plasma_frequency_eV": 0.98, "highest_plasma_frequency_eV": 1.34, "resistivity_times_mean_free_path_along_best_axis_1e-16_ohm_m2": 72.8, "resistivity_times_mean_free_path_along_worst_axis_1e-16_ohm_m2": 128}, "structure": {"cell": {"a": 8.754, "c": 13.852}, "sites": [["Ca", "4c", "1/3", "2/3", 0.25], ["Ca", "4d", "1/3", "2/3", 0], ["Ca", "12k", 0.2592, 0, 0.1071], ["Pt", "2a", 0, 0, 0.25], ["Pt", "12k", 0.4078, 0, 0.5977], ["Si", "6g", 0.7145, 0, 0.25]], "relaxed_in": "r²SCAN", "starting_structure": "a measured one from the Crystallography Open Database"}, "ground_state": {"method": "r²SCAN", "program": "dft", "energy_above_hull_meV_per_atom": 0, "magnetic_order": "none"}, "notes_on_the_results": {"notes": ["The plasma frequency is 0.98 eV in the ab plane and 1.34 along c, with a root mean square of 1.11. On their own k-mesh, these sums have 0.19 states per eV and atom at the Fermi level.", "The resistivity times λ is 128 × 10⁻¹⁶ Ω m² in the ab plane and 72.8 along c, with a harmonic mean of 102."]}, "run_times": {"this_property": ["r²SCAN single point with band energies, 20 runs (40 atoms, 75 k-points): from 22 s (bands at 18 k-points) to 3.2 min (bands at 395 k-points) on 16 vCPUs (AMD EPYC), summing to 39 min.", "BoltzTraP2, band interpolation and Boltzmann transport, 7 runs (40 atoms, 13 bands): from 3 s (18 irreducible k-points) to 68 s (2,366 irreducible k-points) on 4 vCPUs (AMD EPYC), summing to 1.7 min.", "Together these used 11 vCPU-hours."]}}